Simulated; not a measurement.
{"formula": "CaGe2O5", "space_group": "P-1", "property": "point defect", "of": {"defect": "N on O's site", "site": ["O", "2i", 0.3777, 0.2346, 0.0656]}, "method": {"name": "HSE06 supercell at one k-point, with the atoms held where r²SCAN left them after a search in PBEsol, and corrected for its size", "program": "VASP 6.6.1, with our DFT code for the band gap and the permittivities, and pydefect 0.10.1 for the correction", "known_error": "Only two deep acceptors' levels were checked, which were 0.06 and 0.13 eV deeper than measured."}, "notes": ["Only the nearest neighbours are listed, so longer bonds may be left out.", "The remaining notes are on the crystal's structure and ground state.", "The gap in r²SCAN is typically 20 to 30% too narrow, by our tests."], "caution": "Some of these results are doubtful; see the notes after them.", "values": {"host_band_gap_eV": 4.62, "stable_charges": null, "transition_levels": [{"charges": "+3/+2", "above_valence_band_eV": 0.78, "below_conduction_band_eV": 3.85}, {"charges": "+2/+1", "above_valence_band_eV": null, "below_conduction_band_eV": null}, {"charges": "+1/0", "above_valence_band_eV": null, "below_conduction_band_eV": null}, {"charges": "0/-1", "above_valence_band_eV": 1.98, "below_conduction_band_eV": 2.64}]}, "structure": {"cell": {"a": 5.424, "b": 5.536, "c": 6.882, "alpha": 105.19, "beta": 101.96, "gamma": 106.73}, "sites": [["Ca", "2i", 0.3387, 0.6807, 0.2308], ["Ge", "1a", 0, 0, 0], ["Ge", "1b", 0, 0, 0.5], ["Ge", "2i", 0.3113, 0.6807, 0.7421], ["O", "2i", 0.068, 0.9299, 0.2459], ["O", "2i", 0.0787, 0.6851, 0.8849], ["O", "2i", 0.2597, 0.3571, 0.5812], ["O", "2i", 0.3, 0.8867, 0.589], ["O", "2i", 0.3777, 0.2346, 0.0656]], "relaxed_in": "r²SCAN", "starting_structure": "a measured one from the Crystallography Open Database"}, "ground_state": {"method": "r²SCAN", "program": "our DFT code", "energy_above_hull_meV_per_atom": 0, "magnetic_order": "none"}, "notes_on_the_results": {"notes": ["Charges from +3 to −1 were calculated, in a supercell of 80 atoms whose images lie 9.9 Å apart. There, at one mean-value k-point, away from Γ, VASP relaxed 18 defect structures with PBEsol, and then, with r²SCAN, the best at each charge that the defect held. A relaxation stops, often at its first step in the second functional, once it is predicted to gain under 4 meV more in the first or 8 meV in the second, and that gain is counted. One that runs out of steps may have up to 50 meV left. The size correction (after Kumagai and Oba) uses a static permittivity of 10.7 to 12.1 by axis. Of three sites it is on the one that is lowest at a charge of −1, by 0.08 and 0.86 eV in PBEsol. Its other charges were started only there, and on another site its levels may differ. Of the five sites that O has, only three were calculated.", "VASP then ran HSE06 on five of the defect's structures and on the perfect cell, with the atoms held. Those are the states that were stable in r²SCAN or might become so, and the hybrid hasn't tested any other charge. The valence-band top is the perfect cell's highest level, moved by r²SCAN's step from its k-point to the true top, and the gap of 4.6 eV is HSE06's by our DFT code.", "The study in r²SCAN has these doubts. The closed shell at a charge of +1 came out unstable beside a stable open one, from whose structure it wasn't started. So a lower form or spin of it may have been missed, and its energy and levels aren't settled. The hybrid ran only on its structures, so a level beside a charge of +1 isn't settled here either.", "As the Fermi level rises through the gap, the defect's charge seems to go from +3 to +2, then +1, then 0, then −1. (+3/+2) lies 0.78 eV above the valence-band top and 3.85 eV below the conduction-band bottom. (+2/+1) isn't settled, and came out 1.40 eV above the valence-band top and 3.22 eV below the conduction-band bottom. (+1/0) isn't settled, and came out 1.42 eV above the valence-band top and 3.20 eV below the conduction-band bottom. (0/−1) lies 1.98 eV above the valence-band top and 2.64 eV below the conduction-band bottom.", "Counting from the valence-band top, the study from r²SCAN's energies, in the same gap, has (+3/+2) at 0.61 eV; (+2/0) at 1.27 eV; (0/−1) at 2.02 eV. Not all of that study's levels are settled.", "At a charge of −1, it has 2 Ge at 1.77 to 1.87 Å and 2 Ca at 2.53 to 2.60 Å, where O had 2 Ge at 1.76 to 1.97 Å and 1 Ca at 2.52 Å. At a charge of 0, with one unpaired electron and 80% of the atoms' spin on one N, it has 2 Ge at 1.85 to 1.99 Å and 2 Ca at 2.72 Å, where O had 2 Ge at 1.76 to 1.97 Å and 2 Ca at 2.52 to 2.85 Å. At a charge of +1, it has 1 O at 1.52 Å, 2 Ge at 1.85 to 1.88 Å and 1 Ca at 2.56 Å, where O had 2 Ge at 1.76 to 1.97 Å and 1 Ca at 2.52 Å, and lies 1.0 Å off the site. At a charge of +2, with one unpaired electron and 91% of the atoms' spin on one N and one O, it has 1 O at 1.36 Å and 2 Ge at 1.90 to 2.02 Å, where O had 2 Ge at 1.76 to 1.97 Å and 1 Ca at 2.52 Å, and lies 0.8 Å off the site, and one O atom has moved 0.7 Å towards the defect's site. At a charge of +3, it has 2 O at 1.37 to 1.59 Å and 1 Ge at 1.87 Å, where O had 2 Ge at 1.76 to 1.97 Å and 1 Ca at 2.52 Å, and lies 1.5 Å off the site, and 2 Ge atoms have moved 0.8 to 0.9 Å away from the defect's site.", "In the study in r²SCAN, the last hole at a charge of +3 is bound hardly more deeply, if at all, than one that traps itself in the perfect crystal, which gains 0.87 eV with its self-interaction avoided. So it may belong or pass to the host, and that charge may not be stable. HSE06 often makes so wide a gap too narrow, by a few tenths of an eV or, in the widest, by over 2 eV, so levels may lie further from one edge or both than is given, and one just inside the true gap may be missed.", "Another form of this crystal is 2 meV per atom lower, so this one may be unstable to a distortion that this supercell can't hold."]}, "run_times": {"this_property": ["Our DFT code, r²SCAN single point (16 atoms, 60 k-points): 7 s on 4 vCPUs (AMD EPYC).", "Our DFT code, HSE06 single point with band energies (16 atoms, 36 k-points, bands at 1 k-point): 27 s on 16 vCPUs (AMD EPYC).", "Our DFT code, r²SCAN single point with band energies (16 atoms, 120 k-points, bands at 4 k-points): 8 s on 16 vCPUs (AMD EPYC).", "Our DFT code, r²SCAN DFPT Γ-point phonons, permittivity and Born charges with their ground state (16 atoms, 60 k-points, 60-point k-mesh for the density and further k-points of its own for the field's response): 38 s on 16 vCPUs (AMD EPYC).", "pydefect, finite-size charge corrections, 23 runs: 1 to 3 s each on 4 vCPUs, summing to 52 s.", "Its runs, timed or not, include those on the perfect crystal, and the semilocal search for the defect's structures."]}}